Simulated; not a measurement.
{"formula": "Hg2InSe", "space_group": "C2/m", "property": "orbital make-up of the electronic states", "method": {"name": "r²SCAN+rVV10, with Löwdin's projections of the states", "program": "our DFT code", "known_error": "In our tests on 61 crystals, our DFT code and VASP agreed within 0.05 eV on a centre and 1 point on a share nine times in ten, but another choice of orbitals often changes a share by 10 to 60% of itself, and typically moves a centre by 0.1 eV, or by 0.3 for an early metal's d and 0.7 for a metal's p."}, "notes": ["Our DFT code projects the states on free atoms' orbitals, made orthogonal by Löwdin's method, and our own script averages over energy, so counts and shares are approximate.", "A shell's centre is the mean energy of the middle 80% of its filled states, over all its element's atoms, and its marks are the means around their 10% and 90% points. Its count includes its share of the bonds, so a formally empty shell has one too.", "Energies are from the Fermi level, and states are counted down to −17 eV. A shell may have gaps between its marks, so its centre is a mean and needn't be a level. Weight in a distant band can pull a mark far out, and the centre too.", "Densities of states are of both spins, and are converged to about 5%, except beside narrow peaks and in dips. Those at the Fermi level are averaged over about 0.1 eV, so beside a steep edge they take in its tail.", "These states are calculated without spin–orbit coupling, which would split Hg 5d, In 5p and Se 4p."], "caution": "Some of these results are doubtful; see the notes after them.", "values": {"filled_shells": {"Hg 5d": {"electrons_per_atom": 10.0, "centre_eV": -6.96, "lower_mark_eV": -7.8, "upper_mark_eV": -6.3}, "In 5s": {"electrons_per_atom": 1.3, "centre_eV": -5.58, "lower_mark_eV": -10.1, "upper_mark_eV": -1.4}, "In 5p": {"electrons_per_atom": 1.9, "centre_eV": null, "lower_mark_eV": null, "upper_mark_eV": -1.4}, "Se 4p": {"electrons_per_atom": 4.6, "centre_eV": -3.32, "lower_mark_eV": -6.1, "upper_mark_eV": -1.6}}, "states_at_the_fermi_level_per_eV_per_atom": 0.012, "mean_states_per_eV_per_atom_in_ranges_from_the_fermi_level": {"−1.5 to 0 eV": 0.22, "−0.3 to 0 eV": 0.021, "0 to 0.3 eV": 0.037, "0 to 1.5 eV": 0.29}, "shares_at_the_fermi_level_percent": {"Se 4p": 12, "In 5p": 11, "In 5s": 3, "Hg 5d": 1, "the rest": 73}, "states_at_the_fermi_level_per_eV_per_atom_of_its_element": {"Hg 5d": 0.0, "In 5s": 0.001, "In 5p": 0.005, "Se 4p": 0.006}}, "structure": {"cell": {"a": 16.081, "b": 3.982, "c": 7.444, "beta": 107.2}, "sites": [["Hg", "2a", 0, 0, 0], ["Hg", "2c", 0, 0, 0.5], ["Hg", "4i", 0.3925, 0, 0.19], ["In", "4i", 0.1504, 0, 0.4045], ["Se", "4i", 0.2827, 0, 0.7455]], "relaxed_in": "r²SCAN+rVV10", "starting_structure": "a calculated one from the Alexandria database"}, "ground_state": {"method": "r²SCAN+rVV10", "program": "our DFT code", "energy_above_hull_meV_per_atom": 67, "magnetic_order": "none"}, "notes_on_the_results": {"notes": ["Part of In 5p lies far down, among the s bands, which pull its lower mark down to −12.6 eV, and can pull its centre too, which comes out at −4.64 eV, so neither is given as a value.", "Within 1.5 eV of the Fermi level the density of states, per eV and atom and averaged over about 0.1 eV, is highest (0.52) at +1.25 eV. Within 1.5 eV of the Fermi level it is lowest (0.009) at −0.05 eV.", "The rest of the states lies in shells that aren't named, such as most elements' outer s, or in no orbital, as between the atoms. At the Fermi level it is so large that the named shells are a poor description. Most metals' empty p shells aren't projected on, so their neighbours' counts and shares take in part of that weight.", "The remaining notes are on the crystal's structure and ground state.", "The ground state's bands, in r²SCAN+rVV10, touch or overlap only slightly, and that functional can close a real gap."]}, "run_times": {"this_property": ["Our DFT code, r²SCAN+rVV10 single point with density of states (8 atoms, 256 k-points, 2,601-point k-mesh for the density of states): 72 s on 16 vCPUs (Intel Xeon)."]}}